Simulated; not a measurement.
{"formula": "PuMn2Si2", "space_group": "I4/mmm", "property": "optical response and colour of a metal", "method": {"name": "r²SCAN", "program": "dft", "known_error": "In our tests on 21 metals, its reflectance near 633 nm missed the measured one by 4 percentage points in the median, but by 19 to 28 in copper, TiN and AuAl₂, and in an earlier test by 38 in VN."}, "notes": ["The spectrum is that of independent particles, without local fields or spin–orbit coupling. The free electrons' damping isn't calculated, but taken as 0.1 eV. The transitions between bands are smeared by 0.1 eV, and their lifetimes, which would smooth peaks and dips, are left out.", "A reflectance is a flat surface's at normal incidence, and the colour is that of its mirror reflection in daylight. They and ε are means over polarisations. The film is free-standing and has that mean ε, and the sunlight is AM1.5G. The sphere is far smaller than the wavelength, and a value for a range is a mean over photon energy.", "The lowest plasmon is taken as the first energy at which ε₁ rises through zero with an ε₂ under 2, or under 5 if that zero is sharp. The strongest peak of energy loss can lie far higher. Over 8 eV ε₁ often grazes zero, so the plasmon can be many eV wide, and another zero could have counted. Its energy hasn't been tested against measurement.", "The remaining notes are on the crystal's structure and ground state.", "A partly filled 5f shell has several states in r²SCAN, and a calculation can end in one that is up to 0.1 eV per atom above the lowest, with another gap and another ranking of the magnetic orders. In our tests, r²SCAN's volumes for metals with moments on plutonium ran from 6% too small to 10% too large.", "The ground state's moments on plutonium are the spins alone, without the orbital moments that spin–orbit coupling brings. The real moments on plutonium, and their order, may be quite different, and in many such metals they vanish.", "DFT can miss strong correlation in the 5f bands of plutonium, so the real states at the Fermi level may be quite different.", "r²SCAN can give a metal moments that are too large, or that the real one lacks, and can choose the wrong order.", "r²SCAN's large moments on Mn made several metals' volumes over 5% too large in our tests."], "caution": "Some of these results are doubtful; see the notes after them.", "structure": {"cell": {"a": 4.015, "c": 10.503}, "sites": [["Pu", "2a", 0, 0, 0], ["Mn", "4d", 0, 0.5, 0.25], ["Si", "4e", 0, 0, 0.3873]], "relaxed_in": "r²SCAN", "starting_structure": "a calculated one from the Materials Project"}, "values": {"unscreened_plasma_energy_of_free_electrons_eV": 1.52, "polarisation_of_plasmon_and_onset": "along c", "lowest_plasmon_eV": 16.25, "interband_onset_eV": null, "reflectance_percent": {"450 nm": 49, "550 nm": 50, "633 nm": 53, "650 nm": 53}, "permittivity_at_633_nm": {"ε1": 4.2, "ε2": 23}, "interband_ε2": {"0.5 eV": 46, "0.75 eV": 35, "1 eV": 26, "1.25 eV": 23, "1.5 eV": 23, "2 eV": 22, "3 eV": 12, "5 eV": 8.5}, "colour_CIELAB": {"L*": 76, "a*": 1, "b*": 3, "C*": 3}, "sunlight_absorbed_by_an_opaque_piece_percent": 48, "daylight_through_a_10_nm_film_percent": 23, "width_of_hyperbolic_range_eV": null, "absorption_of_a_small_sphere_in_water_um2_per_um3": {"400 to 700 nm": 15, "700 to 1350 nm": 4.5}, "mean_interband_ε2_from_800_to_2500_nm": 29}, "ground_state": {"method": "r²SCAN", "program": "dft", "energy_above_hull_meV_per_atom": 0, "magnetic_order": "antiferromagnetic"}, "notes_on_the_results": {"notes": ["The free electrons' plasma energy is 1.52 eV (1.4 across c and 1.7 along c). The plasmon is given for light polarised along c, where the crystal conducts best. That polarisation's ε₁ first rises through zero at 0.13 eV, but with an ε₂ of 147 that is too damped to count as a plasmon. The lowest zero that is sharp, or has little loss, is the plasmon at 16.25 eV.", "For light polarised along c, the ε₂ of the transitions between bands is already over 1 at 0.3 eV, the lowest energy that is looked at, so no onset is given. A clear window, in which it stays under 1 just above the plasmon, is looked for only where the plasmon lies under 5 eV.", "At 633 nm, depending on the polarisation, it reflects 50% across c and 58% along c, a contrast of 8 points.", "The absorption of a small sphere of it in water has no strong, clear peak between 0.5 and 5 eV, but rises to 47 μm² per μm³ by 5 eV. The sphere's plasmon needs ε₁ near −3.5 and a small ε₂.", "From 2.06 eV to 3.67 eV, ε₁ is negative for one polarisation and positive for another, and that is the widest of several such stretches. But to count as hyperbolic it has to be larger in size than ε₂ in both, and no such range is 0.05 eV wide. Within that stretch it comes nearest at 2.80 eV, where ε is 0.82 + 14i across c and −2.4 + 15i along c.", "These are the figures of the magnetic order that is given, and can change much with that order. The plasma energy and colour can be far off if the moments are false. Correlation, which makes the electrons of a narrow f band heavier, is left out, so the real plasma energies are probably lower. Its magnetic order, with its orbitals, has less symmetry than the structure, and so adds to any difference between polarisations. Domains, or warmth, would average that part out. r²SCAN misplaces the f levels of Pu, so the transitions from or to them are unreliable.", "The order of its spins splits polarisations that the structure makes alike, so its contrast between polarisations and any hyperbolic range may owe something to that order, and aren't given as values.", "The remaining notes are on the crystal's structure and ground state.", "In its magnetic order, a distortion strains the crystal by up to 2.2% and shifts atoms by up to 0.04 Å, which is averaged out in the structure that is given.", "Spin–orbit coupling takes the ground state's density of states at the Fermi level from 0.39 to 0.25 per eV per atom."]}, "run_times": {"this_property": ["r²SCAN single point with independent-particle optics (10 atoms, 648 k-points, 95 empty bands, k·p interpolation between the k-points, spin-polarised): 36 min on 16 vCPUs (AMD EPYC)."]}}